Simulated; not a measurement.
{"series": "Responses to fields and strains: Hf0.75Zr0.25O2 with 2n Y on cation sites and n anion vacancies, in a cell of 32 formula units, stress-free", "what_changes": "the number n", "about": "These values are gathered from the members' own records, and the series may have further members that aren't given here. A pair of members is compared in the methods that have both. The methods disagree on it if two put it in opposite orders, each by more than any stated margin, and it's otherwise too close to tell if one is within that margin. Signs are counted likewise. A percentage is null where the mean size is within the margin. Agreement between methods doesn't show that they're right.", "quantities": [{"quantity": "the polar phase's mean static permittivity", "methods_and_checks": ["DFT, for one domain at 0 K, from structures that the learned potential PET-MAD proposed. Each functional has its own relaxations. Against measurements, the static permittivity of stress-free cells in r²SCAN+rVV10 had errors of −31 to +145% (8 values) in HfO2 and its alloys and −11 to +27% (6 values) in ZrO2 and its alloys."], "members": [{"member": "n = 0 (Hf24Zr8O64)", "r²SCAN+rVV10": 21.9, "r²SCAN": 22.6, "PBEsol": 23.2, "LDA": 21.9, "HSE06": 21.7}, {"member": "n = 2 (Hf21Zr7Y4O62)", "r²SCAN+rVV10": 22.8, "r²SCAN": 23.3, "PBEsol": 24.5, "LDA": 23.4, "HSE06": 22.7}], "agreement": {"margin": 0.2, "all methods": {"on_each_member's_sign": {"agree": 2, "disagree": 0}, "on_each_pair's_order": {"agree": 1, "disagree": 0}}, "r²SCAN against r²SCAN+rVV10": {"on_each_member's_sign": {"agree": 2, "disagree": 0}, "on_each_pair's_order": {"agree": 1, "disagree": 0}, "mean_difference": 0.6, "mean_absolute_difference_as_percent_of_the_mean_size": 2.7, "mean_absolute_difference_in_changes_between_members_as_percent_of_their_mean_size": 22.2}, "PBEsol against r²SCAN+rVV10": {"on_each_member's_sign": {"agree": 2, "disagree": 0}, "on_each_pair's_order": {"agree": 1, "disagree": 0}, "mean_difference": 1.5, "mean_absolute_difference_as_percent_of_the_mean_size": 6.7, "mean_absolute_difference_in_changes_between_members_as_percent_of_their_mean_size": 44.4}, "LDA against r²SCAN+rVV10": {"on_each_member's_sign": {"agree": 2, "disagree": 0}, "on_each_pair's_order": {"agree": 1, "disagree": 0}, "mean_difference": 0.3, "mean_absolute_difference_as_percent_of_the_mean_size": 1.3, "mean_absolute_difference_in_changes_between_members_as_percent_of_their_mean_size": 66.7}, "HSE06 against r²SCAN+rVV10": {"on_each_member's_sign": {"agree": 2, "disagree": 0}, "on_each_pair's_order": {"agree": 1, "disagree": 0}, "mean_difference": -0.15, "mean_absolute_difference_as_percent_of_the_mean_size": 0.7, "mean_absolute_difference_in_changes_between_members_as_percent_of_their_mean_size": 11.1}}}, {"quantity": "the polar phase's e33, in C/m²", "methods_and_checks": ["DFT, for one domain at 0 K, from structures that the learned potential PET-MAD proposed. Each functional has its own relaxations. Signs are for an axis along the polarisation, as counted from the fluorite structure. This quantity wasn't checked against measurements in HfO2 or ZrO2."], "members": [{"member": "n = 0 (Hf24Zr8O64)", "r²SCAN+rVV10": -1.46, "r²SCAN": -1.32, "PBEsol": -1.39, "LDA": -1.54, "HSE06": -1.32}, {"member": "n = 2 (Hf21Zr7Y4O62)", "r²SCAN": -0.62, "PBEsol": -0.62, "LDA": -0.81, "HSE06": -0.53}]}, {"quantity": "the polar phase's d33 with its plane clamped, in pm/V", "methods_and_checks": ["DFT, for one domain at 0 K, from structures that the learned potential PET-MAD proposed. Each functional has its own relaxations. Signs are for an axis along the polarisation, as counted from the fluorite structure. This quantity wasn't checked against measurements in HfO2 or ZrO2."], "members": [{"member": "n = 0 (Hf24Zr8O64)", "r²SCAN+rVV10": -3.64, "r²SCAN": -3.28, "PBEsol": -3.61, "LDA": -3.89, "HSE06": -3.21}, {"member": "n = 2 (Hf21Zr7Y4O62)", "r²SCAN": -1.46, "PBEsol": -1.44, "LDA": -1.92, "HSE06": -1.16}]}, {"quantity": "the tetragonal phase's mean static permittivity", "methods_and_checks": ["DFT, for one domain at 0 K, from structures that the learned potential PET-MAD proposed. Each functional has its own relaxations. Against measurements, the static permittivity of stress-free cells in r²SCAN+rVV10 had errors of −31 to +145% (8 values) in HfO2 and its alloys and −11 to +27% (6 values) in ZrO2 and its alloys."], "members": [{"member": "n = 0 (Hf24Zr8O64)", "r²SCAN+rVV10": 68.9, "r²SCAN": 96.3, "PBEsol": 72.9, "LDA": 50.6, "HSE06": 71.1}, {"member": "n = 2 (Hf21Zr7Y4O62)", "note": "In r²SCAN the tetragonal cell has distorted with the cell's own period, and only 38% of the Hf and Zr that could have eight bonds keep them. That can halve its permittivity. The other methods are in a less distorted form.", "r²SCAN+rVV10": 35.6, "r²SCAN": 29.9, "PBEsol": 37.3, "LDA": 32.5, "HSE06": 36.5}], "agreement": {"margin": 0.5, "all methods": {"on_each_member's_sign": {"agree": 2, "disagree": 0}, "on_each_pair's_order": {"agree": 1, "disagree": 0}}, "r²SCAN against r²SCAN+rVV10": {"on_each_member's_sign": {"agree": 2, "disagree": 0}, "on_each_pair's_order": {"agree": 1, "disagree": 0}, "mean_difference": 10.8, "mean_absolute_difference_as_percent_of_the_mean_size": 31.7, "mean_absolute_difference_in_changes_between_members_as_percent_of_their_mean_size": 99.4}, "PBEsol against r²SCAN+rVV10": {"on_each_member's_sign": {"agree": 2, "disagree": 0}, "on_each_pair's_order": {"agree": 1, "disagree": 0}, "mean_difference": 2.85, "mean_absolute_difference_as_percent_of_the_mean_size": 5.5, "mean_absolute_difference_in_changes_between_members_as_percent_of_their_mean_size": 6.9}, "LDA against r²SCAN+rVV10": {"on_each_member's_sign": {"agree": 2, "disagree": 0}, "on_each_pair's_order": {"agree": 1, "disagree": 0}, "mean_difference": -10.7, "mean_absolute_difference_as_percent_of_the_mean_size": 20.5, "mean_absolute_difference_in_changes_between_members_as_percent_of_their_mean_size": 45.6}, "HSE06 against r²SCAN+rVV10": {"on_each_member's_sign": {"agree": 2, "disagree": 0}, "on_each_pair's_order": {"agree": 1, "disagree": 0}, "mean_difference": 1.55, "mean_absolute_difference_as_percent_of_the_mean_size": 3.0, "mean_absolute_difference_in_changes_between_members_as_percent_of_their_mean_size": 3.9}}}, {"quantity": "the monoclinic phase's mean static permittivity", "methods_and_checks": ["DFT, for one domain at 0 K, from structures that the learned potential PET-MAD proposed. Each functional has its own relaxations. Against measurements, the static permittivity of stress-free cells in r²SCAN+rVV10 had errors of −31 to +145% (8 values) in HfO2 and its alloys and −11 to +27% (6 values) in ZrO2 and its alloys."], "members": [{"member": "n = 0 (Hf24Zr8O64)", "r²SCAN+rVV10": 17.9, "r²SCAN": 18.2, "PBEsol": 18.8, "LDA": 18.0, "HSE06": 17.5}, {"member": "n = 2 (Hf21Zr7Y4O62)", "r²SCAN+rVV10": 17.6, "r²SCAN": 18.0, "PBEsol": 18.5, "LDA": 17.6, "HSE06": 17.3}], "agreement": {"margin": 0.2, "all methods": {"on_each_member's_sign": {"agree": 2, "disagree": 0}, "on_each_pair's_order": {"agree": 0, "disagree": 0, "too_close_to_tell": 1}}, "r²SCAN against r²SCAN+rVV10": {"on_each_member's_sign": {"agree": 2, "disagree": 0}, "on_each_pair's_order": {"agree": 0, "disagree": 0, "too_close_to_tell": 1}, "mean_difference": 0.35, "mean_absolute_difference_as_percent_of_the_mean_size": 2.0, "mean_absolute_difference_in_changes_between_members_as_percent_of_their_mean_size": 33.3}, "PBEsol against r²SCAN+rVV10": {"on_each_member's_sign": {"agree": 2, "disagree": 0}, "on_each_pair's_order": {"agree": 1, "disagree": 0}, "mean_difference": 0.9, "mean_absolute_difference_as_percent_of_the_mean_size": 5.1, "mean_absolute_difference_in_changes_between_members_as_percent_of_their_mean_size": 0.0}, "LDA against r²SCAN+rVV10": {"on_each_member's_sign": {"agree": 2, "disagree": 0}, "on_each_pair's_order": {"agree": 1, "disagree": 0}, "mean_difference": 0.05, "mean_absolute_difference_as_percent_of_the_mean_size": 0.3, "mean_absolute_difference_in_changes_between_members_as_percent_of_their_mean_size": 33.3}, "HSE06 against r²SCAN+rVV10": {"on_each_member's_sign": {"agree": 2, "disagree": 0}, "on_each_pair's_order": {"agree": 0, "disagree": 0, "too_close_to_tell": 1}, "mean_difference": -0.35, "mean_absolute_difference_as_percent_of_the_mean_size": 2.0, "mean_absolute_difference_in_changes_between_members_as_percent_of_their_mean_size": 33.3}}}]}